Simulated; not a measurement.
{"formula": "Li2PbCeCl8", "space_group": "P-1", "property": "effective masses", "method": {"name": "r²SCAN+rVV10 without spin–orbit coupling or phonons, as the bare bands' conductivity masses, averaged over each edge's carriers at 300 K", "program": "The DFT code and BoltzTraP2 26.3.1"}, "notes": ["A carrier's mass is the harmonic mean over directions.", "The distance to the next band is the least at one k-point, among the states within 0.1 eV of the edge.", "A density-of-states mass gives the effective density of states at 300 K, and can lie under the conductivity mass where a band isn't parabolic.", "Spin–orbit coupling on its heavy atoms can change the masses markedly.", "Values are capped at 50 mₑ. A heavier mass is only rough, and the interpolation's noise can make it far too light.", "Coordinates of k are in the reciprocal axes of the conventional cell."], "caution": "Some of these results are doubtful; see the notes after them.", "structure": {"cell": {"a": 6.277, "b": 6.515, "c": 8.507, "alpha": 71.68, "beta": 90.36, "gamma": 79.2}, "sites": [["Li", "2i", 0.4573, 0.3568, 0.1738], ["Pb", "1a", 0, 0, 0], ["Ce", "1b", 0, 0, 0.5], ["Cl", "2i", 0.1183, 0.234, 0.6727], ["Cl", "2i", 0.0985, 0.2642, 0.2059], ["Cl", "2i", 0.3841, 0.7513, 0.5512], ["Cl", "2i", 0.4225, 0.7361, 0.0587]], "relaxed_in": "r²SCAN+rVV10", "starting_structure": "a calculated one from the Alexandria database"}, "values": {"electron_mass_mₑ": "over 50", "electron_masses_by_direction_mₑ": {"at 5° from b": "over 50", "at 13° from the normal to the bc plane": "over 50", "at 10° from the normal to the ab plane": "over 50"}, "electron_density_of_states_mass_mₑ": 36, "effective_density_of_conduction_states_at_300_K_per_cm3": 5.5e+21, "conduction_bottom_at": "zone-boundary point k = (0.5, 0.5, 0)", "distance_to_the_next_conduction_band_eV": 0.14, "hole_mass_mₑ": 4.2, "hole_masses_by_direction_mₑ": {"along c": 2.0, "at 8° from a": 8.9, "at 8° from the normal to the ac plane": 10}, "hole_density_of_states_mass_mₑ": 6.0, "effective_density_of_valence_states_at_300_K_per_cm3": 3.7e+20, "valence_top_at": "near k = (−0.07, 0.17, 0.51)", "distance_to_the_next_valence_band_eV": 0.34}, "ground_state": {"method": "r²SCAN+rVV10", "program": "dft", "energy_above_hull_meV_per_atom": 61, "magnetic_order": "none"}, "notes_on_the_results": {"notes": ["The conduction band comes within 0.02 eV of its bottom at a point near k = (−0.07, 0.17, 0.51) too.", "Electrons, whose edge lies at the zone-boundary point k = (0.5, 0.5, 0): 4000 mₑ at 5° from b, 11000 at 13° from the normal to the bc plane and 20000 at 10° from the normal to the ab plane, with a harmonic mean of 7800. Their band comes within 0.02 eV of that edge at a point near k = (−0.07, 0.17, 0.51), where the gap counts as direct. Their density-of-states mass, with all bands and valleys, is 36.5 mₑ. At the edge's own wavevector, the next band lies 0.15 eV higher. Among the states within 0.1 eV of the edge, that vertical distance falls to about 0.14 eV.", "The gap of these bands, 1.04 eV, is well under HSE06's with spin–orbit coupling, 2.01, so their edges may be other states than the real ones, or have other shapes.", "The conduction band may be cerium's 4f, which r²SCAN misplaces.", "The remaining notes are on the crystal's structure and ground state.", "Spin–orbit coupling narrows the gap in r²SCAN+rVV10 little, if at all. In our tests on such compounds of Pb, Bi or Po, that gap was typically 20 to 30% narrower than HSE06's, which may itself be too wide."], "on_the_method": {"known_error": "We have no test on bands as narrow as its electrons' and holes', whose masses depend strongly on the functional, and whose real carriers often hop as small polarons."}}, "run_times": {"this_property": ["r²SCAN+rVV10 single point with band energies, 4 runs (12 atoms, 40 k-points): from 20 s (bands at 305 k-points) to 38 s (bands at 320 k-points) on 16 vCPUs (Intel Xeon), summing to 1.8 min.", "BoltzTraP2, band interpolation and Boltzmann transport (12 atoms, 9 bands, 364 irreducible k-points): 6 s on 4 vCPUs (AMD EPYC).", "Together these used 28 vCPU-minutes."]}}